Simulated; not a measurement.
{"formula": "NaCoHP2O7", "space_group": "P1", "property": "Bader charges", "method": {"name": "r²SCAN+U (U = 2.3 eV on Co), with Bader's analysis of the density", "program": "our DFT code", "known_error": "In our tests on over 100 crystals, our DFT code's and VASP's mean charges of an element differed by 0.01 e in the median, and by about 0.3 e at most, in perchlorates, where our DFT code's match a calculation with all the electrons."}, "notes": ["Sites are numbered by element in the order of the structure's list, and are given only where an element's atoms differ by 0.05 e or more.", "A Bader charge is not an oxidation state: in a salt it's usually smaller, and in an alloy it also counts how the atoms share the space.", "Our own script averages the atoms' charges, and gives any maximum of the density on a bond between two like atoms of a non-metal or metalloid to those atoms.", "The remaining notes are on the crystal's structure and ground state.", "The crystal's structure is within 0.1 Å of space group P-1.", "In our tests on oxides, the gap in r²SCAN with a U missed measured ones by 0.5 eV on average, and was about as often too wide as too narrow.", "r²SCAN+U can choose the wrong magnetic order, or give one to a crystal that really has none."], "caution": "The crystal's structure or ground state is in some doubt; see the notes after the results.", "structure": {"cell": {"a": 6.521, "b": 6.515, "c": 6.646, "alpha": 84.17, "beta": 66.75, "gamma": 87.57}, "sites": [["Na", "1a", 0, 0, 0], ["Na", "1a", 0.376, 0.6792, 0.5183], ["Co", "1a", -0.0286, 0.4895, 0.3727], ["Co", "1a", 0.4058, 0.1949, 0.1469], ["H", "1a", 0.1141, 0.6296, 0.9586], ["H", "1a", 0.2635, 0.0506, 0.561], ["P", "1a", -0.0508, -0.0177, 0.4809], ["P", "1a", 0.4308, 0.6997, 0.0364], ["P", "1a", 0.5236, 0.2189, 0.6251], ["P", "1a", 0.8557, 0.4614, 0.8926], ["O", "1a", -0.0378, 0.5492, 0.0409], ["O", "1a", 0.0269, 0.4559, 0.6621], ["O", "1a", 0.0539, 0.17, 0.3159], ["O", "1a", 0.0707, 0.9296, 0.6331], ["O", "1a", 0.3079, 0.7509, 0.8853], ["O", "1a", 0.3258, 0.5129, 0.2034], ["O", "1a", 0.3536, 0.226, 0.856], ["O", "1a", 0.4156, 0.1309, 0.4783], ["O", "1a", 0.4595, 0.8767, 0.1528], ["O", "1a", 0.6392, 0.4175, 0.5073], ["O", "1a", 0.6753, 0.6283, 0.878], ["O", "1a", 0.7039, 0.0516, 0.6388], ["O", "1a", 0.7403, 0.2625, 0.0092], ["O", "1a", 0.9223, 0.8059, 0.3625]], "relaxed_in": "r²SCAN+U (U = 2.3 eV on Co)", "starting_structure": "a calculated one from the Materials Project"}, "values": {"mean_charges_e": {"Na": 0.91, "Co": 1.5, "H": 0.66, "P": 3.88, "O": -1.55}, "charges_of_unlike_sites_e": {"O1": -1.49, "O2": -1.54, "O3": -1.54, "O4": -1.54, "O5": -1.54, "O6": -1.54, "O7": -1.54, "O8": -1.49, "O9": -1.55, "O10": -1.55, "O11": -1.62, "O12": -1.62, "O13": -1.55, "O14": -1.55}, "mean_basin_volumes_Å3": {"Na": 8.8, "Co": 9.4, "H": 1.1, "P": 2.8, "O": 14.9}}, "ground_state": {"method": "r²SCAN+U", "program": "our DFT code", "energy_above_hull_meV_per_atom": 0, "magnetic_order": "antiferromagnetic"}, "notes_on_the_results": {"notes": ["The remaining notes are on the crystal's structure and ground state.", "The crystal's relaxation moved far from the starting structure."]}, "run_times": {"this_property": ["Our DFT code, r²SCAN+U single point with Bader charges (48 atoms, 80 k-points, spin-polarised): 5.2 min on 16 vCPUs (Intel Xeon)."]}}